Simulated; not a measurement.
{"formula": "Rb2Li2ThSe4", "space_group": "C2/m", "property": "Bader charges", "method": {"name": "r²SCAN+rVV10, with Bader's analysis of the density", "program": "our DFT code", "known_error": "In our tests on over 100 crystals, our DFT code's and VASP's mean charges of an element differed by 0.01 e in the median, and by about 0.3 e at most, in perchlorates, where our DFT code's match a calculation with all the electrons."}, "notes": ["Sites are numbered by element in the order of the structure's list, and are given only where an element's atoms differ by 0.05 e or more.", "A Bader charge is not an oxidation state: in a salt it's usually smaller, and in an alloy it also counts how the atoms share the space.", "Our own script averages the atoms' charges, and gives any maximum of the density on a bond between two like atoms of a non-metal or metalloid to those atoms.", "The values leave out spin–orbit coupling.", "The remaining notes are on the crystal's structure and ground state.", "The gap in r²SCAN+rVV10 is typically 20 to 30% too narrow, by our tests."], "structure": {"cell": {"a": 15.662, "b": 4.323, "c": 7.955, "beta": 109.87}, "sites": [["Rb", "4i", 0.1387, 0, 0.5637], ["Li", "4i", 0.3171, 0, 0.0121], ["Th", "2a", 0, 0, 0], ["Se", "4i", 0.1961, 0, 0.1671], ["Se", "4i", 0.4818, 0, 0.2348]], "relaxed_in": "r²SCAN+rVV10", "starting_structure": "a calculated one from the Alexandria database"}, "values": {"mean_charges_e": {"Rb": 0.8, "Li": 0.87, "Th": 2.23, "Se": -1.4}, "charges_of_unlike_sites_e": {"Se1": -1.47, "Se2": -1.32}, "mean_basin_volumes_Å3": {"Rb": 29.1, "Li": 3.7, "Th": 22.0, "Se": 41.3}}, "ground_state": {"method": "r²SCAN+rVV10", "program": "our DFT code", "energy_above_hull_meV_per_atom": 0, "magnetic_order": "none"}, "run_times": {"this_property": ["Our DFT code, r²SCAN+rVV10 single point with Bader charges (9 atoms, 160 k-points): 25 s on 4 vCPUs (Intel Xeon)."]}}